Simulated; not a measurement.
{"formula": "Ti2Ni4GaAl", "space_group": "P-3m1", "property": "optical response and colour of a metal", "method": {"name": "r²SCAN", "program": "dft", "known_error": "In our tests on 21 metals, its reflectance near 633 nm missed the measured one by 4 percentage points in the median, but by 19 to 28 in copper, TiN and AuAl₂, and in an earlier test by 38 in VN."}, "notes": ["The spectrum is that of independent particles, without local fields or spin–orbit coupling. The free electrons' damping isn't calculated, but taken as 0.1 eV. The transitions between bands are smeared by 0.1 eV, and their lifetimes, which would smooth peaks and dips, are left out.", "A reflectance is a flat surface's at normal incidence, and the colour is that of its mirror reflection in daylight. They and ε are means over polarisations. The film is free-standing and has that mean ε, and the sunlight is AM1.5G. The sphere is far smaller than the wavelength, and a value for a range is a mean over photon energy.", "The lowest plasmon is taken as the first energy at which ε₁ rises through zero with an ε₂ under 2, or under 5 if that zero is sharp. The strongest peak of energy loss can lie far higher. Over 8 eV ε₁ often grazes zero, so the plasmon can be many eV wide, and another zero could have counted. Its energy hasn't been tested against measurement."], "values": {"unscreened_plasma_energy_of_free_electrons_eV": 4.03, "least_unscreened_plasma_energy_over_polarisations_eV": 3.33, "polarisation_of_plasmon_and_onset": "across c", "lowest_plasmon_eV": 15.39, "interband_onset_eV": null, "reflectance_percent": {"450 nm": 53, "550 nm": 56, "633 nm": 55, "650 nm": 55}, "permittivity_at_633_nm": {"ε1": 12, "ε2": 29}, "interband_ε2": {"0.5 eV": 17, "0.75 eV": 20, "1 eV": 32, "1.25 eV": 17, "1.5 eV": 15, "2 eV": 29, "3 eV": 21, "5 eV": 6.3}, "colour_CIELAB": {"L*": 80, "a*": 0, "b*": 2, "C*": 2}, "sunlight_absorbed_by_an_opaque_piece_percent": 46, "daylight_through_a_10_nm_film_percent": 16, "width_of_hyperbolic_range_eV": 0.0, "absorption_of_a_small_sphere_in_water_um2_per_um3": {"400 to 700 nm": 10, "700 to 1350 nm": 5.0}, "mean_interband_ε2_from_800_to_2500_nm": 21}, "structure": {"cell": {"a": 3.982, "c": 7.591}, "sites": [["Ti", "2d", "1/3", "2/3", 0.2498], ["Ni", "2d", "1/3", "2/3", 0.5858], ["Ni", "2d", "1/3", "2/3", 0.9125], ["Ga", "1a", 0, 0, 0], ["Al", "1b", 0, 0, 0.5]], "relaxed_in": "r²SCAN", "starting_structure": "a calculated one from the Open Quantum Materials Database"}, "ground_state": {"method": "r²SCAN", "program": "dft", "energy_above_hull_meV_per_atom": 53, "magnetic_order": "none"}, "notes_on_the_results": {"notes": ["The free electrons' plasma energy is 4.03 eV (4.3 across c and 3.3 along c). The plasmon is given for light polarised across c, where the crystal conducts best. That polarisation's ε₁ first rises through zero at 0.74 eV, but with an ε₂ of 26 that is too damped to count as a plasmon. The lowest zero that is sharp, or has little loss, is the plasmon at 15.39 eV.", "Up to 8 eV, the mean ε₂ of the transitions between bands has local peaks of 34 at 1.0 eV and 29 at 2.0 eV. For light polarised across c, the ε₂ of the transitions between bands is already over 1 at 0.3 eV, the lowest energy that is looked at, so no onset is given. A clear window, in which it stays under 1 just above the plasmon, is looked for only where the plasmon lies under 5 eV.", "Between 0.5 and 5 eV, a small sphere of it in water absorbs with its most prominent peak at 1.29 eV, where its cross-section for each volume is 7.0 μm² per μm³ and ε is 1.7 + 16i for the polarisation that absorbs most. By 5 eV that cross-section has risen further, to 85. The sphere's plasmon needs ε₁ near −3.5 and a small ε₂.", "From 2.28 eV to 2.65 eV, ε₁ is negative for one polarisation and positive for another, and that is the widest of several such stretches. But to count as hyperbolic it has to be larger in size than ε₂ in both, and no such range is 0.05 eV wide. Within that stretch it comes nearest at 2.48 eV, where ε is −3.5 + 22i across c and 11 + 22i along c."]}, "run_times": {"this_property": ["r²SCAN single point with independent-particle optics (8 atoms, 726 k-points, 121 bands, k·p interpolation between the k-points): 87 s on 4 vCPUs (Intel Xeon)."]}}